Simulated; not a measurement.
{"formula": "Ba2AuScO6", "space_group": "R-3m", "property": "spin–orbit splittings at the band edges", "method": {"name": "r²SCAN with spin–orbit coupling", "program": "dft", "known_error": "In our tests on 11 semiconductors with no atom heavier than tellurium, r²SCAN's split-off energies were typically 5% under the measured ones (in Carrier and Wei, arXiv:cond-mat/0403409), while its gaps are usually too narrow, and its spin splittings have had only one test against measurement (Sakano et al., arXiv:1205.3005)."}, "notes": ["The bands, and so the gap, were made self-consistent with spin–orbit coupling, with no atom moved.", "The crystal has an inversion, which with time reversal keeps every level twofold, so no band's spins are split.", "Coordinates of k are in the reciprocal axes of the conventional cell.", "The remaining notes are on the crystal's structure and ground state.", "In our tests on compounds of Rh, Ir, Pd, Pt or Au with oxygen or a halogen, the gap in r²SCAN was typically 30 to 50% narrower than HSE06's, which may itself be too wide."], "structure": {"cell": {"a": 5.856, "c": 29.203}, "sites": [["Ba", "6c", 0, 0, 0.1302], ["Ba", "6c", 0, 0, 0.2852], ["Au", "3a", 0, 0, 0], ["Au", "3b", 0, 0, 0.5], ["Sc", "6c", 0, 0, 0.4065], ["O", "18h", 0.1554, 0.8446, 0.4573], ["O", "18h", 0.161, 0.839, 0.0388]], "relaxed_in": "r²SCAN", "starting_structure": "a calculated one from the Alexandria database"}, "values": {"r²SCAN_gap_without_the_coupling_eV": 2.43, "r²SCAN_gap_with_the_coupling_eV": 2.42, "valence_top_at": "zone-boundary point k = (0, 0.5, 1)", "conduction_bottom_at": "Γ", "valence_spin_splitting_meV": 0, "valence_spin_splitting_coefficient_α_eV_Å": 0, "conduction_spin_splitting_meV": 0, "conduction_spin_splitting_coefficient_α_eV_Å": 0}, "ground_state": {"method": "r²SCAN", "program": "dft", "energy_above_hull_meV_per_atom": 21, "magnetic_order": "none"}, "notes_on_the_results": {"notes": ["Without the coupling, the valence edge at the zone-boundary point k = (0, 0.5, 1) has three levels within 194 meV. With it, the second pair of levels there lies 154 meV lower than the first, and the third 309 meV lower. The closest fit to one threefold level has a split-off energy of 191 meV. That doesn't count as a value, since without the coupling another level lies only 205 meV beyond them, and may be among those pairs.", "Without the coupling, the conduction edge isn't a threefold level that lies clear of the other bands, so it gets no split-off energy."]}, "run_times": {"this_property": ["r²SCAN+SOC single point with band energies (20 atoms, 32 k-points, with a search for the band edges over many further k-points): 16 s on 16 vCPUs (AMD EPYC)."]}}